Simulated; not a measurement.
{"formula": "Pd12Au3Sb", "space_group": "P4/mmm", "property": "Bader charges", "method": {"name": "r²SCAN, with Bader's analysis of the density", "program": "our DFT code", "known_error": "In our tests on over 100 crystals, our DFT code's and VASP's mean charges of an element differed by 0.01 e in the median, and by about 0.3 e at most, in perchlorates, where our DFT code's match a calculation with all the electrons."}, "notes": ["Sites are numbered by element in the order of the structure's list, and are given only where an element's atoms differ by 0.05 e or more.", "A Bader charge is not an oxidation state: in a salt it's usually smaller, and in an alloy it also counts how the atoms share the space.", "Our own script averages the atoms' charges, and gives any maximum of the density on a bond between two like atoms of a non-metal or metalloid to those atoms.", "Electrons between the atoms, as in an electride, count as an atom's unless the density has a maximum there.", "The values leave out spin–orbit coupling."], "caution": "The crystal's structure or ground state is in some doubt; see the notes after the results.", "structure": {"cell": {"a": 4.007, "c": 15.634}, "sites": [["Pd", "1a", 0, 0, 0], ["Pd", "1b", 0, 0, 0.5], ["Pd", "2g", 0, 0, 0.2491], ["Pd", "4i", 0, 0.5, 0.1245], ["Pd", "4i", 0, 0.5, 0.376], ["Au", "1c", 0.5, 0.5, 0], ["Au", "2h", 0.5, 0.5, 0.2493], ["Sb", "1d", 0.5, 0.5, 0.5]], "relaxed_in": "r²SCAN", "starting_structure": "a calculated one from the Alexandria database"}, "values": {"mean_charges_e": {"Pd": -0.02, "Au": -0.17, "Sb": 0.72}, "charges_of_unlike_sites_e": {"Pd1": 0.05, "Pd2": -0.18, "Pd3": 0.03, "Pd4": 0.05, "Pd5": -0.09}, "mean_basin_volumes_Å3": {"Pd": 15.2, "Au": 17.4, "Sb": 16.4}}, "ground_state": {"method": "r²SCAN", "program": "our DFT code", "energy_above_hull_meV_per_atom": 17, "magnetic_order": "ferromagnetic", "kind_of_order_is_decided_in_this_method": false}, "notes_on_the_results": {"notes": ["The remaining notes are on the crystal's structure and ground state.", "The magnetic order is undecided, since the lowest states are too close to rank with confidence. DFT often gives a metal weak moments that the real one lacks, so this one's may not be real."]}, "run_times": {"this_property": ["Our DFT code, r²SCAN single point with Bader charges (16 atoms, 864 k-points, spin-polarised): 75 s on 16 vCPUs (AMD EPYC)."]}}